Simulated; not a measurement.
{"formula": "La2YScSe6", "space_group": "P2_1/c", "property": "phonon spectrum", "method": {"name": "harmonic phonons by finite displacements in r²SCAN+rVV10", "program": "The DFT code for the forces and phonopy 4.13 for the interpolation, with our own scripts for the force constants and sums", "known_error": "In our tests of r²SCAN on insulators without moments, the highest optical frequency at Γ, without any longitudinal shift, was typically 1.3% from the measured one (91 crystals) and the entropy at 298 K 1.2% (62), with nine in ten within about 6 and 4%, but one soft polar mode was 30% too low."}, "notes": ["The force constants are from frozen waves at 8 distinct wavevectors, on a superlattice that is at least 13 Å across.", "The LO–TO splitting is from Born charges and ε∞ found by perturbation theory with r²SCAN.", "The optical frequencies at Γ are without the shift of the longitudinal modes.", "The sums over the modes are given whether or not the crystal survives to each temperature, and leave out anharmonicity and thermal expansion.", "An instability between the calculated wavevectors could be missed, as could a weak one to a uniform strain.", "The Debye temperature is that of a Debye spectrum with the same mean frequency, and can lie far from the usual one, which rests on the sound waves.", "The dispersion's lines are in the reciprocal axes of the conventional cell, and run from Γ up to the wave that doubles the primitive cell. A point with * is interpolated, which is least sure for the lowest branches, and can make a real mode imaginary. At ζ = 0 the longitudinal modes have their shift for that direction.", "Wavevectors q are in the reciprocal axes of the conventional cell.", "The remaining notes are on the crystal's structure and ground state.", "The gap in r²SCAN+rVV10 is typically 20 to 30% too narrow, by our tests."], "values": {"has_imaginary_modes": false, "highest_frequency_cm-1": 277, "optical_frequencies_at_gamma_cm-1": [34, 59, 60, 63, 64, 67, 71, 75, 82, 83, 83, 88, 90, 93, 94, 98, 99, 100, 101, 103, 109, 110, 111, 111, 112, 116, 128, 130, 130, 138, 140, 144, 146, 149, 155, 155, 164, 166, 168, 170, 173, 175, 187, 188, 195, 198, 200, 203, 204, 204, 210, 212, 217, 226, 233, 251, 253], "highest_longitudinal_frequency_at_gamma_cm-1": 277, "frequencies_at_zone_boundary_cm-1": {"q = (0, 0, 1/2)": [29, 29, 41, 41, 47, 47, 65, 65, 68, 68, 71, 71, 87, 87, 89, 89, 94, 94, 100, 100, 107, 107, 109, 109, 111, 111, 119, 119, 126, 126, 134, 134, 141, 141, 146, 146, 151, 151, 155, 155, 167, 167, 172, 172, 174, 174, 189, 189, 191, 191, 200, 200, 211, 211, 227, 227, 237, 237, 267, 267], "q = (1/2, 0, 0)": [30, 37, 38, 46, 53, 53, 56, 56, 64, 66, 68, 71, 90, 90, 93, 94, 101, 101, 101, 106, 107, 108, 109, 112, 113, 119, 125, 125, 131, 134, 134, 135, 137, 138, 140, 143, 145, 148, 153, 155, 157, 157, 161, 170, 170, 178, 179, 181, 193, 194, 200, 208, 212, 218, 229, 231, 236, 249, 260, 268], "q = (0, 1/2, 1/2)": [35, 35, 38, 38, 60, 60, 64, 64, 68, 68, 72, 72, 85, 85, 90, 90, 103, 103, 104, 104, 110, 110, 113, 113, 115, 115, 122, 122, 127, 127, 137, 137, 139, 139, 143, 143, 146, 146, 155, 155, 158, 158, 166, 166, 175, 175, 176, 176, 192, 192, 200, 200, 216, 216, 233, 233, 240, 240, 275, 275], "q = (1/2, 0, 1/2)": [36, 36, 37, 37, 49, 49, 59, 59, 67, 67, 76, 76, 81, 81, 92, 92, 97, 97, 100, 100, 102, 102, 113, 113, 117, 117, 121, 121, 129, 129, 132, 132, 138, 138, 147, 147, 151, 151, 151, 151, 157, 157, 169, 169, 180, 180, 183, 183, 195, 195, 206, 206, 217, 217, 224, 224, 244, 244, 259, 259], "q = (1/2, 1/2, 1/2)": [37, 37, 41, 41, 59, 59, 60, 60, 66, 66, 73, 73, 75, 75, 85, 85, 91, 91, 91, 91, 103, 103, 106, 106, 110, 110, 120, 120, 129, 129, 136, 136, 138, 138, 140, 140, 146, 146, 162, 162, 168, 168, 172, 172, 189, 189, 196, 196, 202, 202, 206, 206, 206, 206, 221, 221, 238, 238, 250, 250], "q = (0, 1/2, 0)": [42, 42, 47, 47, 56, 56, 62, 62, 68, 68, 73, 73, 77, 77, 89, 89, 99, 99, 99, 99, 103, 103, 113, 113, 115, 115, 118, 118, 121, 121, 136, 136, 138, 138, 147, 147, 148, 148, 155, 155, 165, 165, 170, 170, 178, 178, 182, 182, 194, 194, 204, 204, 219, 219, 229, 229, 238, 238, 268, 268], "q = (1/2, 1/2, 0)": [42, 42, 48, 48, 51, 51, 54, 54, 65, 65, 66, 66, 85, 85, 87, 87, 92, 92, 95, 95, 109, 109, 112, 112, 115, 115, 117, 117, 132, 132, 136, 136, 141, 141, 143, 143, 144, 144, 155, 155, 166, 166, 168, 168, 185, 185, 187, 187, 193, 193, 199, 199, 218, 218, 227, 227, 241, 241, 255, 255]}, "dispersion_cm-1": {"(ζ, 0, 0)": {"ζ = 0": [0, 0, 0, 34, 59, 62, 63, 64, 67, 71, 75, 82, 83, 84, 88, 89, 94, 97, 98, 99, 101, 102, 103, 109, 110, 111, 111, 112, 121, 128, 130, 137, 137, 139, 144, 146, 155, 155, 157, 164, 166, 169, 172, 173, 175, 187, 188, 197, 198, 200, 204, 204, 205, 210, 214, 217, 233, 251, 252, 270], "ζ = 1/4*": [26, 34, 39, 46, 46, 54, 56, 63, 64, 70, 71, 78, 80, 89, 90, 92, 93, 95, 102, 102, 105, 107, 108, 108, 113, 114, 115, 121, 126, 130, 134, 136, 137, 142, 142, 143, 153, 153, 154, 157, 164, 166, 167, 171, 179, 179, 184, 187, 192, 196, 199, 206, 209, 217, 220, 228, 233, 250, 261, 265], "ζ = 1/2": [30, 37, 38, 46, 53, 53, 56, 56, 64, 66, 68, 71, 90, 90, 93, 94, 101, 101, 101, 106, 107, 108, 109, 112, 113, 119, 125, 125, 131, 134, 134, 135, 137, 138, 140, 143, 145, 148, 153, 155, 157, 157, 161, 170, 170, 178, 179, 181, 193, 194, 200, 208, 212, 218, 229, 231, 236, 249, 260, 268]}, "(0, ζ, 0)": {"ζ = 0": [0, 0, 0, 34, 59, 60, 63, 65, 67, 71, 75, 83, 83, 83, 89, 89, 93, 94, 98, 100, 101, 101, 103, 109, 111, 111, 112, 112, 116, 129, 130, 130, 137, 139, 144, 146, 149, 155, 164, 166, 168, 169, 173, 175, 175, 187, 191, 195, 200, 202, 203, 204, 210, 210, 212, 226, 231, 247, 253, 277], "ζ = 1/4*": [27, 29, 39, 50, 50, 61, 62, 64, 65, 69, 75, 78, 81, 85, 88, 90, 91, 93, 93, 98, 101, 103, 105, 108, 110, 114, 118, 120, 125, 127, 130, 134, 137, 141, 143, 143, 145, 153, 162, 165, 165, 169, 172, 172, 176, 182, 186, 187, 193, 196, 203, 204, 213, 220, 221, 230, 231, 244, 258, 275], "ζ = 1/2": [42, 42, 47, 47, 56, 56, 62, 62, 68, 68, 73, 73, 77, 77, 89, 89, 99, 99, 99, 99, 103, 103, 113, 113, 115, 115, 118, 118, 121, 121, 136, 136, 138, 138, 147, 147, 148, 148, 155, 155, 165, 165, 170, 170, 178, 178, 182, 182, 194, 194, 204, 204, 219, 219, 229, 229, 238, 238, 268, 268]}, "(0, 0, ζ)": {"ζ = 0": [0, 0, 0, 34, 59, 60, 63, 64, 67, 72, 75, 82, 83, 88, 89, 89, 93, 94, 98, 99, 100, 101, 103, 109, 110, 111, 111, 113, 118, 128, 130, 137, 139, 144, 146, 149, 151, 155, 155, 164, 166, 168, 169, 173, 175, 188, 188, 197, 197, 200, 203, 204, 204, 210, 217, 221, 233, 241, 251, 277], "ζ = 1/4*": [15, 21, 32, 36, 52, 58, 60, 61, 69, 72, 75, 77, 83, 88, 89, 92, 94, 95, 99, 100, 102, 106, 108, 109, 110, 111, 111, 114, 121, 124, 134, 136, 140, 142, 145, 149, 151, 154, 155, 161, 164, 169, 170, 173, 174, 186, 189, 190, 193, 195, 199, 201, 209, 211, 221, 226, 235, 240, 256, 274], "ζ = 1/2": [29, 29, 41, 41, 47, 47, 65, 65, 68, 68, 71, 71, 87, 87, 89, 89, 94, 94, 100, 100, 107, 107, 109, 109, 111, 111, 119, 119, 126, 126, 134, 134, 141, 141, 146, 146, 151, 151, 155, 155, 167, 167, 172, 172, 174, 174, 189, 189, 191, 191, 200, 200, 211, 211, 227, 227, 237, 237, 267, 267]}}, "density_of_states": {"bin_width_cm-1": 20, "percent_of_modes": [0, 4, 8, 9, 11, 14, 10, 10, 10, 9, 6, 5, 3, 2]}, "mean_frequency_cm-1": 134, "mean_frequency_by_element_cm-1": {"La": 98, "Y": 152, "Sc": 205, "Se": 132}, "debye_temperature_of_the_mean_frequency_K": 258, "widest_gap_cm-1": 0, "zero_point_energy_meV_per_atom": 25.0, "vibrational_free_energy_meV_per_atom": {"50 K": 24, "100 K": 19, "200 K": -5, "298 K": -41, "600 K": -193, "1000 K": -455}, "vibrational_entropy_J_per_K_mol_atoms": {"50 K": 5.6, "100 K": 15.4, "200 K": 29.8, "298 K": 39.2, "600 K": 56.2, "1000 K": 68.9}, "isochoric_heat_capacity_J_per_K_mol_atoms": {"50 K": 9.9, "100 K": 18.1, "200 K": 22.8, "298 K": 23.9, "600 K": 24.7, "1000 K": 24.9}, "isochoric_specific_heat_at_298_K_J_per_g_K": 0.27, "mean_on_site_force_constant_N_per_m": {"La": 96, "Y": 139, "Sc": 121, "Se": 94}, "rms_displacement_along_one_axis_at_298_K_Å": {"La": 0.108, "Y": 0.094, "Sc": 0.095, "Se": 0.106}, "rms_displacement_along_one_axis_at_0_K_Å": {"La": 0.04, "Y": 0.04, "Sc": 0.047, "Se": 0.045}, "rms_displacement_by_axis_at_298_K_Å": {"La": {"a": 0.114, "b": 0.089, "c": 0.116}, "Y": {"a": 0.099, "b": 0.089, "c": 0.1}, "Sc": {"a": 0.1, "b": 0.091, "c": 0.092}, "Se": {"a": 0.11, "b": 0.099, "c": 0.109}}}, "structure": {"cell": {"a": 6.877, "b": 7.649, "c": 12.235, "beta": 123.53}, "sites": [["La", "4e", 0.2924, 0.1023, 0.752], ["Y", "2a", 0, 0, 0], ["Sc", "2d", 0.5, 0, 0.5], ["Se", "4e", 0.1214, 0.041, 0.2575], ["Se", "4e", 0.2432, 0.6792, 0.0643], ["Se", "4e", 0.3993, 0.1901, 0.0654]], "relaxed_in": "r²SCAN+rVV10", "starting_structure": "a calculated one from the Alexandria database"}, "ground_state": {"method": "r²SCAN+rVV10", "program": "dft", "energy_above_hull_meV_per_atom": 15, "magnetic_order": "none"}, "notes_on_the_results": {"notes": ["The zone's boundary is listed only where a wave doubles the cell. The softest mode there has 52% of its kinetic energy on Se and 34% on La, and moves the atoms mostly along a.", "The spectrum has no gap wider than 6 cm⁻¹."]}, "run_times": {"this_property": ["r²SCAN+rVV10 single point, 145 runs: from 15 s (20 atoms, 64 k-points) to 4.0 min (40 atoms, 32 k-points) on 16 vCPUs, summing to 2.9 h.", "r²SCAN DFPT permittivity and Born charges with their ground state (20 atoms, 36 k-points, further k-points of its own for the field's response): 2.9 min on 16 vCPUs (Intel Xeon).", "phonopy, phonon spectrum and thermal properties from given force constants (20 atoms): 9 s on 4 vCPUs (Intel Xeon).", "phonopy, phonon density of states from given force constants (20 atoms): 2 s on 4 vCPUs (Intel Xeon).", "phonopy, phonon dispersion from given force constants (20 atoms): 2 s on 4 vCPUs (Intel Xeon).", "Together these used 48 vCPU-hours."]}}